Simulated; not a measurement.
{"formula": "MgZn17In", "space_group": "R3m", "property": "orbital make-up of the electronic states", "method": {"name": "r²SCAN, with Löwdin's projections of the states", "program": "our DFT code", "known_error": "In our tests on 61 crystals, our DFT code and VASP agreed within 0.05 eV on a centre and 1 point on a share nine times in ten, but another choice of orbitals often changes a share by 10 to 60% of itself, and typically moves a centre by 0.1 eV, or by 0.3 for an early metal's d and 0.7 for a metal's p."}, "notes": ["Our DFT code projects the states on free atoms' orbitals, made orthogonal by Löwdin's method, and our own script averages over energy, so counts and shares are approximate.", "A shell's centre is the mean energy of the middle 80% of its filled states, over all its element's atoms, and its marks are the means around their 10% and 90% points. Its count includes its share of the bonds, so a formally empty shell has one too.", "In our tests against measurement (in arXiv:1505.05245 and arXiv:2007.11150), r²SCAN put the d states of Zn and Cd 1.6 to 3.2 eV too high.", "Energies are from the Fermi level, and states are counted down to −17 eV. A shell may have gaps between its marks, so its centre is a mean and needn't be a level. Weight in a distant band can pull a mark far out, and the centre too.", "Densities of states are of both spins, and are converged to about 5%, except beside narrow peaks and in dips. Those at the Fermi level are averaged over about 0.1 eV, so beside a steep edge they take in its tail.", "These states are calculated without spin–orbit coupling, which would split In 5p."], "caution": "Some of these results are doubtful; see the notes after them.", "structure": {"cell": {"a": 8.768, "c": 13.397}, "sites": [["Mg", "3a", 0, 0, 0.0187], ["Zn", "3a", 0, 0, 0.2429], ["Zn", "3a", 0, 0, 0.4373], ["Zn", "9b", 0.1666, 0.8334, 0.1683], ["Zn", "9b", 0.1683, 0.8317, 0.8294], ["Zn", "9b", 0.1663, 0.8337, 0.5201], ["Zn", "18c", 0.0233, 0.3587, 0.0036], ["In", "3a", 0, 0, 0.7313]], "relaxed_in": "r²SCAN", "starting_structure": "a calculated one from the Alexandria database"}, "values": {"filled_shells": {"Zn 3d": {"electrons_per_atom": 10.0, "centre_eV": -7.95, "lower_mark_eV": -8.7, "upper_mark_eV": -7.4}, "In 5s": {"electrons_per_atom": 1.7, "centre_eV": -5.62, "lower_mark_eV": -9.1, "upper_mark_eV": -1.6}, "In 5p": {"electrons_per_atom": 3.2, "centre_eV": -3.62, "lower_mark_eV": -8.2, "upper_mark_eV": -0.7}}, "states_at_the_fermi_level_per_eV_per_atom": 0.3, "mean_states_per_eV_per_atom_in_ranges_from_the_fermi_level": {"−1.5 to 0 eV": 0.26, "−0.3 to 0 eV": 0.29, "0 to 0.3 eV": 0.29, "0 to 1.5 eV": 0.27}, "shares_at_the_fermi_level_percent": {"In 5p": 8, "In 5s": 3, "Zn 3d": 2, "the rest": 86}, "states_at_the_fermi_level_per_eV_per_atom_of_its_element": {"Zn 3d": 0.008, "In 5s": 0.15, "In 5p": 0.48}}, "ground_state": {"method": "r²SCAN", "program": "our DFT code", "energy_above_hull_meV_per_atom": 62, "magnetic_order": "none"}, "notes_on_the_results": {"notes": ["Within 1.5 eV of the Fermi level the density of states, per eV and atom and averaged over about 0.1 eV, is highest (0.36) at −0.45 eV. Within 1.5 eV of the Fermi level it is lowest (0.16) at −1.10 eV.", "The rest of the states lies in shells that aren't named, such as most elements' outer s, or in no orbital, as between the atoms. At the Fermi level it is so large that the named shells are a poor description. Most metals' empty p shells aren't projected on, so their neighbours' counts and shares take in part of that weight.", "The remaining notes are on the crystal's structure and ground state.", "The crystal's relaxation moved far from the starting structure."]}, "run_times": {"this_property": ["Our DFT code, r²SCAN single point with density of states (19 atoms, 6×6×6 k-mesh, 10×10×10 k-mesh for the density of states): 63 s on 16 vCPUs (AMD EPYC)."]}}